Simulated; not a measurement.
{"formula": "SnSb3As", "space_group": "Cc", "property": "Bader charges", "method": {"name": "r²SCAN+rVV10, with Bader's analysis of the density", "program": "our DFT code", "known_error": "In our tests on over 100 crystals, our DFT code's and VASP's mean charges of an element differed by 0.01 e in the median, and by about 0.3 e at most, in perchlorates, where our DFT code's match a calculation with all the electrons."}, "notes": ["Sites are numbered by element in the order of the structure's list, and are given only where an element's atoms differ by 0.05 e or more.", "A Bader charge is not an oxidation state: in a salt it's usually smaller, and in an alloy it also counts how the atoms share the space.", "Our own script averages the atoms' charges, and gives any maximum of the density on a bond between two like atoms of a non-metal or metalloid to those atoms.", "The values leave out spin–orbit coupling."], "caution": "The crystal's structure or ground state is in some doubt; see the notes after the results.", "values": {"mean_charges_e": {"Sn": 0.36, "Sb": 0.02, "As": -0.43}, "charges_of_unlike_sites_e": {"Sb1": 0.04, "Sb2": 0.12, "Sb3": -0.09}, "mean_basin_volumes_Å3": {"Sn": 26.8, "Sb": 33.0, "As": 28.9}}, "structure": {"cell": {"a": 11.936, "b": 6.609, "c": 7.99, "beta": 100.74}, "sites": [["Sn", "4a", 0, 0.0798, 0], ["Sb", "4a", 0.0316, 0.3911, 0.2544], ["Sb", "4a", 0.2206, 0.3428, 0.7385], ["Sb", "4a", 0.3624, 0.3245, 0.1723], ["As", "4a", 0.1785, 0.1403, 0.4455]], "relaxed_in": "r²SCAN+rVV10", "starting_structure": "a calculated one from the Alexandria database"}, "ground_state": {"method": "r²SCAN+rVV10", "program": "our DFT code", "energy_above_hull_meV_per_atom": 86, "magnetic_order": "none"}, "notes_on_the_results": {"notes": ["The remaining notes are on the crystal's structure and ground state.", "In r²SCAN+rVV10, a gap as narrow as this crystal's is often half the real one, or less."]}, "run_times": {"this_property": ["Our DFT code, r²SCAN+rVV10 single point with Bader charges (10 atoms, 120 k-points): 50 s on 4 vCPUs (AMD EPYC)."]}}